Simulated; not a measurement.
{"formula": "TlYSn2Cl8", "space_group": "P-1", "property": "Mössbauer parameters", "of": {"nucleus": "119Sn"}, "method": {"name": "r²SCAN+rVV10", "program": "dft", "known_error": "In our tests its isomer shifts missed 27 measured ones by 0.12 mm/s on average, and its splittings were typically a quarter off, and too large for tin(II)."}, "notes": ["The parameters are for atoms at rest. Velocities are for the γ ray of 23.87 keV. The splitting has the sign of eQVzz, for the excited level's tabulated quadrupole moment Q of −132 mb (Stone, IAEA, INDC(NDS)-0833, 2021).", "The isomer shift is against CaSnO₃ or SnO₂, from the density at the nucleus by a straight line that is fitted to the measured shifts of 27 sites. How well it ranks similar crystals hasn't been tested.", "Spin–orbit coupling is left out, which can move the gradients at and beside Tl and Sn. In our tests it moved some heavy elements' by next to nothing, and Bi's in Bi₂Se₃ by over half.", "The remaining notes are on the crystal's structure and ground state.", "The gap of a halide in r²SCAN+rVV10 is typically 25 to 35% too narrow, by our tests."], "caution": "The crystal's structure or ground state is in some doubt; see the notes after the results.", "structure": {"cell": {"a": 5.999, "b": 6.574, "c": 9.14, "alpha": 83.9, "beta": 87.56, "gamma": 90.7}, "sites": [["Tl", "1a", 0, 0, 0], ["Y", "1b", 0, 0, 0.5], ["Sn", "2i", 0.5323, 0.5126, 0.2444], ["Cl", "2i", 0.2259, 0.8386, 0.2915], ["Cl", "2i", 0.2549, 0.3383, 0.4616], ["Cl", "2i", 0.2643, 0.865, 0.7146], ["Cl", "2i", 0.2489, 0.397, 0.0724]], "relaxed_in": "r²SCAN+rVV10", "starting_structure": "a calculated one from the Alexandria database"}, "values": {"sites": {"Sn": {"isomer_shift_mm_per_s": 3.95, "quadrupole_splitting_mm_per_s": 1.19, "Vzz_1e21_V_per_m2": -14.3, "asymmetry": 0.18, "Vzz_axis": "at 18° to its shortest bond (to Cl)"}}}, "ground_state": {"method": "r²SCAN+rVV10", "program": "dft", "energy_above_hull_meV_per_atom": 58, "magnetic_order": "none"}, "notes_on_the_results": {"notes": ["By Löwdin's projections, Sn's valence shell holds 1.90 s and 1.36 p electrons, of which the p orbital along the axis of Vzz holds 0.52 electrons, and the two across it 0.42 each on average. These counts move charge from anions to cations, so they compare only between sites with like neighbours, and to about 0.03 electron. In our tests an imbalance of under 0.2 electron followed the gradient poorly. In a few test crystals an s electron was worth about +3.6 mm/s of shift, and a p electron −0.4.", "The remaining notes are on the crystal's structure and ground state.", "The crystal's relaxation moved far from the starting structure."]}, "run_times": {"this_property": ["r²SCAN+rVV10 single point with electric field gradients (12 atoms, 120 k-points): 9 s on 16 vCPUs (AMD EPYC).", "r²SCAN+rVV10 single point (12 atoms, 120 k-points): 28 s on 16 vCPUs (Intel Xeon).", "Together these used 9.9 vCPU-minutes."]}}